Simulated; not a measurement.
{"formula": "Pd4PtAu7", "space_group": "P-3m1", "property": "Bader charges", "method": {"name": "r²SCAN, with Bader's analysis of the density", "program": "our DFT code", "known_error": "In our tests on over 100 crystals, our DFT code's and VASP's mean charges of an element differed by 0.01 e in the median, and by about 0.3 e at most, in perchlorates, where our DFT code's match a calculation with all the electrons."}, "notes": ["Sites are numbered by element in the order of the structure's list, and are given only where an element's atoms differ by 0.05 e or more.", "A Bader charge is not an oxidation state: in a salt it's usually smaller, and in an alloy it also counts how the atoms share the space.", "Our own script averages the atoms' charges, and gives any maximum of the density on a bond between two like atoms of a non-metal or metalloid to those atoms.", "Electrons between the atoms, as in an electride, count as an atom's unless the density has a maximum there.", "The values leave out spin–orbit coupling."], "values": {"mean_charges_e": {"Pd": 0.04, "Pt": -0.07, "Au": -0.02}, "charges_of_unlike_sites_e": {"Au1": -0.04, "Au2": -0.02, "Au3": -0.02, "Au4": 0.01}, "mean_basin_volumes_Å3": {"Pd": 15.4, "Pt": 16.8, "Au": 16.9}}, "structure": {"cell": {"a": 2.858, "c": 27.845}, "sites": [["Pd", "2d", "1/3", "2/3", 0.1661], ["Pd", "2d", "1/3", "2/3", 0.4176], ["Pt", "1a", 0, 0, 0], ["Au", "1b", 0, 0, 0.5], ["Au", "2c", 0, 0, 0.2481], ["Au", "2d", "1/3", "2/3", 0.6646], ["Au", "2d", "1/3", "2/3", 0.916]], "relaxed_in": "r²SCAN", "starting_structure": "a calculated one from the Alexandria database"}, "ground_state": {"method": "r²SCAN", "program": "our DFT code", "energy_above_hull_meV_per_atom": 46, "magnetic_order": "none"}, "run_times": {"this_property": ["Our DFT code, r²SCAN single point with Bader charges (12 atoms, 576 k-points): 87 s on 4 vCPUs (Intel Xeon)."]}}